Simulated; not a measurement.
{"formula": "Al2SbAs", "space_group": "P-4m2", "property": "point defect", "of": {"defect": "Mg on Al's site"}, "method": {"name": "r²SCAN+rVV10 supercell at one k-point, searched from several starting structures in PBEsol, corrected for its size, and set against HSE06's band edges", "program": "VASP 6.6.1, with our DFT code for the band edges and the permittivity, and pydefect 0.10.1 for the correction", "known_error": "Twenty-four acceptors' levels were 0.26 eV from measured ones on average, and mostly too deep, and localised holes were up to 0.8 eV too deep; formation energies were 0.5 eV off for Schottky and Frenkel pairs, nearly all in halides, and a like calculation of neutral oxygen vacancies was 0.8 eV off."}, "notes": ["Charges from +1 to −1 were calculated, in a supercell of 48 atoms whose images lie 11.1 Å apart. There, at one mean-value k-point, away from Γ, VASP relaxed nine defect structures with PBEsol, and then, with r²SCAN+rVV10, the best at each charge that the defect held. A relaxation stops, often at its first step in the second functional, once it is predicted to gain under 4 meV more in the first or 8 meV in the second, and that gain is counted. One that runs out of steps may have up to 50 meV left. The size correction (after Kumagai and Oba) uses a static permittivity of 11.0 to 11.2 by axis.", "Only the nearest neighbours are listed, so longer bonds may be left out.", "The remaining notes are on the crystal's structure and ground state.", "Without spin–orbit coupling, a narrow gap in r²SCAN+rVV10 of a compound of Sb, Te, Hg or Tl can be too wide as well as too narrow.", "With spin–orbit coupling a gap in r²SCAN+rVV10 is usually too narrow, so it needn't be nearer the real one than the gap without."], "caution": "Some of these results are doubtful; see the notes after them.", "structure": {"cell": {"a": 4.177, "c": 5.92}, "sites": [["Al", "2g", 0, 0.5, 0.2692], ["Sb", "1a", 0, 0, 0], ["As", "1c", 0.5, 0.5, 0.5]], "relaxed_in": "r²SCAN+rVV10", "starting_structure": "an ordered model of a disordered alloy, made by putting other elements into a structure from the Materials Project or the Crystallography Open Database and relaxing it with the learned potential PET-OMat"}, "values": {"host_band_gap_eV": 1.33, "stable_charges": [0, -1], "further_charges_may_be_stable": true, "transition_levels": [{"charges": "0/-1", "above_valence_band_eV": null, "below_conduction_band_eV": null}], "formation_energy_with_fermi_level_at_valence_band_top_eV": {"0": null, "-1": 1.18}, "formation_energy_with_fermi_level_in_mid_gap_eV": 0.51, "growth_for_these_energies": {"favours_the_defect": "most", "chemical_potentials_from_elements_at_0_K_eV": {"Mg": -0.82, "Al": -0.47}, "in_equilibrium_with": ["the phases into which the crystal would decompose, in its place", "elemental Sb", "solid AlAs from the Materials Project", "solid Mg₃Sb₂ from the Materials Project"]}, "unpaired_electrons": {"0": 1, "-1": 0}}, "ground_state": {"method": "r²SCAN+rVV10", "program": "our DFT code", "energy_above_hull_meV_per_atom": 37, "magnetic_order": "none"}, "repeats": [{"of": "the study of a defect", "report": ["Where the record gives no value, any figure that this repeat has for it isn't a value either.", "With r²SCAN+rVV10, our DFT code recomputed the charge states that are stable or nearly so, on VASP's structures, with its own PAW files and elemental energies. The conditions of growth, the permittivity and HSE06's shift of the band edges weren't recomputed. Our DFT code's orbitals weren't examined, so VASP's runs decide which states count, and which of them move with a band edge. VASP's values are in brackets. Counting from the valence-band top, it has (0/−1) at 0.41 eV (0.41 eV). The defect's formation energy in mid-gap is 0.54 eV (0.51 eV), and its emission peaks at 0.74 eV (0.74 eV). The band is 0.24 eV wide (0.24 eV) at 300 K, but that keeps the phonons' energy from VASP's forces. The light is that of the transition that was picked from VASP's levels, and its relaxation is 0.18 eV (0.18 eV).", "VASP finds no donor level, and the states that our DFT code repeated give none.", "The light's figures are only for information in both codes.", "The repeat doesn't remove any doubt that the notes give."], "run_times": {"this_calculation": ["Our DFT code, r²SCAN+rVV10 single point, 4 runs (48 atoms, 1 k-point): from 16 s to 43 s (spin-polarised) on 4 vCPUs (AMD EPYC), summing to 96 s.", "pydefect, finite-size charge corrections, 2 runs: 2 s each on 4 vCPUs (AMD EPYC).", "Our DFT code, r²SCAN+rVV10 single point with band energies, 3 runs (4 atoms, 245 k-points): from 6 s (bands at 4 k-points) to 8 s (bands at 26 k-points) on 4 vCPUs (AMD EPYC), summing to 21 s.", "Together these used 8.1 vCPU-minutes."]}}], "notes_on_the_results": {"notes": ["Aligned by the mean electrostatic potential, HSE06's valence-band top lies 0.22 eV below r²SCAN+rVV10's, and its conduction-band bottom 0.09 eV above r²SCAN+rVV10's, whose gap is 1.02 eV with the supercell's settings. These values leave out spin–orbit coupling, which narrows the ground state's gap by 0.17 eV. Unless it is said below, a deep level stays put while those edges move, so its depth changes by that edge's shift.", "With r²SCAN+rVV10, VASP also ran the states that are stable or nearly so in a larger supercell, of 96 atoms whose images lie 14.5 Å apart, but at a charge of 0, a carrier that was held in the first cell didn't stay localised there. So they all keep the first cell's energies, of which that state's is less sure than usual.", "It isn't known whether the defect can turn positive.", "At a charge of −1, it has 2 As at 2.58 Å and 2 Sb at 2.72 Å, where Al had 2 As at 2.50 Å and 2 Sb at 2.63 Å. At a charge of 0 the defect has the localised hole. 27% of its orbital is on one Sb, with 47% in all on three more Sb, up to 7.1 Å away. The first Sb's 3 bonds to Al, of 2.60 Å, lengthen by between 0.02 and 0.06 Å, and its bond to Mg, of 2.72 Å, lengthens by 0.09 Å.", "These energies put the crystal 37 meV per atom above its competing phases of other formulas, so it is taken as level with them, which narrows the chemical potentials' range or fixes them.", "The following capture's numbers are only for information, and aren't settled, since the energy of one of its two charges isn't. At a charge of 0 the defect can capture an electron from the conduction-band bottom, which frees 0.92 eV. The atoms then move, by 1.5 amu^½ Å in mass-weighted distance, and give 0.18 eV to phonons, so the emission peaks at 0.74 eV. Of that relaxation, 0.03 eV is the correction for the cell's size, mostly for the ions' polarisation beyond it. The motion and its forces are only those within the cell. By the forces that set off that motion, the phonons' mean energy is 35 meV, and so the Huang–Rhys factor is 5.0. That makes the band 0.19 eV wide at half its height in the cold, and 0.24 eV at 300 K. The two states' parabolas cross 0.77 eV up, which is the classical barrier to capture without light. Any error in HSE06's gap passes into these energies.", "At a charge of 0 the hole was trapped only in the first supercell, so it may be shallow, and that charge's energy and levels aren't settled.", "These numbers aren't settled, and are only for information. With the Fermi level at the valence-band top, the formation energy came out at 0.76 eV at a charge of 0. A localised carrier's energy is from an orbital of the distorted cell without it, and moves with its band edge from r²SCAN to HSE06. Counted from the valence-band top, the runs put the level (0/−1) at 0.41 eV.", "With the Fermi level less than 0.15 eV below the conduction-band bottom its energy is below zero, so it would form until it had pushed the Fermi level back."]}, "run_times": {"this_property": ["Our DFT code, r²SCAN single point, 2 runs (4 atoms): 5 s (96 k-points) and 9 s (392 k-points) on 4 vCPUs (AMD EPYC).", "Our DFT code, r²SCAN single point with band energies, 3 runs (4 atoms): from 5 s (96 k-points, bands at 78 k-points) to 5 s (245 k-points, bands at 4 k-points) on 4 vCPUs (AMD EPYC), summing to 15 s.", "Our DFT code, HSE06 single point with band energies (4 atoms, 245 k-points, bands at 4 k-points): 29 s on 16 vCPUs (AMD EPYC).", "Our DFT code, r²SCAN DFPT Γ-point phonons, permittivity and Born charges with their ground state (4 atoms, 216 k-points, 1,000-point k-mesh for the density and further k-points of its own for the field's response): 54 s on 4 vCPUs (AMD EPYC).", "pydefect, finite-size charge corrections, 15 runs: 2 to 3 s each on 4 vCPUs, summing to 31 s.", "Its runs, timed or not, include those on the perfect crystal, and any on an element, but not those behind its hull of competing phases."]}}